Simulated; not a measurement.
{"formula": "Cu2AuGeS4", "space_group": "I-42m", "property": "relaxed structure and formation energy", "method": {"name": "r²SCAN", "program": "dft", "known_error": "On compounds other than oxides and halides in our tests, it missed measured formation enthalpies by 0.06 eV per atom and volumes by 1.6% on average. Its competing phases and elements may have used any of our builds. Put on one zero, their energies agreed within 0.13 meV per atom in nine of ten, but about one magnetic run in fifty ended in another state."}, "notes": ["A learned potential took the relaxation's first steps, and DFT finished it. No distortion of lower symmetry was looked for, except any that an order of spins or orbitals brings, so the crystal may be unstable against one.", "The values with spin–orbit coupling rest on a further run, with no atom moved. All the others leave it out.", "The hull is built from a list of measured and predicted phases of these elements, in the same method. Most of those were relaxed by a learned potential and then loosely by DFT, which in a few left the potential's cell as it was.", "In our tests the cohesive energies of 22 transition metals missed by 0.4 eV per atom on average, and a compound carries its elements' errors in proportion.", "The states at the Fermi level are averaged over about 0.1 eV.", "The formation energy is relative to fcc Cu, fcc Au, diamond Ge and orthorhombic S₈.", "Our list of phases has no other structure of this formula, so none was compared."], "values": {"formation_energy_eV_per_atom": -0.295, "energy_above_hull_meV_per_atom": 66, "cohesive_energy_eV_per_atom": 3.66, "band_gap_eV": 0.0, "states_at_fermi_level_per_eV_per_atom": 0.69, "unenhanced_sommerfeld_coefficient_mJ_per_K2_per_mol_of_atoms": 1.63, "density_g_per_cm3": 5.69, "volume_Å3_per_atom": 19.15, "magnetic_order": "none", "formation_energy_with_spin_orbit_eV_per_atom": -0.295, "band_gap_with_spin_orbit_eV": 0.0, "states_at_fermi_level_with_spin_orbit_per_eV_per_atom": 0.7, "dimensions_of_bonding": 3, "is_polar": false, "nearest_neighbours_Å": {"Ge–S": 2.25, "Cu–S": 2.28, "Au–S": 2.47}, "neighbours": {"Cu": "4 S at 2.28 Å [CuS₄ tetrahedron, angles 107 to 115°]", "Au": "4 S at 2.47 Å [AuS₄ tetrahedron]", "Ge": "4 S at 2.25 Å [GeS₄ tetrahedron, angles 105 to 112°]", "S": "1 Ge at 2.25 Å, 2 Cu at 2.28 Å and 1 Au at 2.47 Å"}, "shortest_distances_of_other_pairs_Å": {"Cu–Au": 3.75, "Cu–Ge": 3.75, "Cu–Cu": 3.85, "Au–Ge": 3.85}, "lowest_mixture_of_other_formulas": [{"formula": "Cu3GeS4", "space_group": "I-42m", "share_of_atoms": 0.667, "formation_energy_eV_per_atom": -0.429, "structure_is_from": "Alexandria"}, {"formula": "Au2S", "space_group": "Pn-3m", "share_of_atoms": 0.125, "formation_energy_eV_per_atom": -0.112, "structure_is_from": "the Materials Project"}, {"formula": "GeS2", "space_group": "P2_1/c", "share_of_atoms": 0.125, "formation_energy_eV_per_atom": -0.402, "structure_is_from": "the Materials Project"}, {"formula": "AuS", "space_group": "C2/m", "share_of_atoms": 0.083, "formation_energy_eV_per_atom": -0.126, "structure_is_from": "our own calculations"}], "energy_above_that_mixture_meV_per_atom": 66}, "structure": {"cell": {"a": 5.439, "c": 10.354}, "sites": [["Cu", "4d", 0, 0.5, 0.25], ["Au", "2a", 0, 0, 0], ["Ge", "2b", 0, 0, 0.5], ["S", "8i", 0.2328, 0.2328, 0.3683]], "relaxed_in": "r²SCAN", "before_relaxation": {"source": "a calculated one from the Alexandria database", "space_group": "I-42m", "cell": {"a": 5.485, "c": 10.495}, "sites": [["Cu", "4d", 0, 0.5, 0.25], ["Au", "2a", 0, 0, 0], ["Ge", "2b", 0, 0, 0.5], ["S", "8i", 0.2336, 0.2336, 0.3679]]}}, "notes_on_the_results": {"notes": ["Through its 4 S, Cu shares corners with 4 Cu (Cu–S–Cu 115°), 4 Au and 4 Ge. Through its 4 S, Au shares corners with 8 Cu and 4 Ge. Through its 4 S, Ge shares corners with 8 Cu and 4 Au.", "No lower state came from starting with parallel or opposed spins."]}, "run_times": {"relaxation_and_ground_state": ["The learned potential PET-MAD, first guess at the structure, which DFT may not use (8 atoms): 12 s on 4 vCPUs (AMD EPYC).", "r²SCAN single point, 10 runs: from 7 s (8 atoms, 200 k-points, light settings) to 27 s (16 atoms, 100 k-points, spin-polarised, light settings) on 4 vCPUs (AMD EPYC), summing to 2.5 min.", "r²SCAN single point, 2 runs (16 atoms, 128 k-points, spin-polarised, light settings): 19 to 42 s each on 16 vCPUs.", "r²SCAN relaxation (8 atoms, 245 k-points, 4 steps): 15 s on 4 vCPUs (AMD EPYC).", "r²SCAN single point with band energies (8 atoms, 288 k-points, bands at 153 k-points): 29 s on 4 vCPUs (AMD EPYC).", "r²SCAN single point with density of states (8 atoms, 147 k-points, 1,176-point k-mesh for the density of states): 15 s on 4 vCPUs (AMD EPYC).", "r²SCAN+SOC single point with density of states (8 atoms, 147 k-points, 1,176-point k-mesh for the density of states): 16 s on 16 vCPUs (AMD EPYC).", "Together these used 35 vCPU-minutes."]}}